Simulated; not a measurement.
{"formula": "AcSnF7", "space_group": "P2_1", "property": "band gap", "method": {"name": "HSE06, without phonons or spin–orbit coupling, but for the values that name the coupling", "program": "dft"}, "notes": ["The change that spin–orbit coupling makes to the gap is from HSE06 made self-consistent with it.", "Coordinates of k are in the reciprocal axes of the conventional cell."], "structure": {"cell": {"a": 6.508, "b": 5.816, "c": 8.639, "beta": 101.76}, "sites": [["Ac", "2a", 0.1651, 0, 0.188], ["Sn", "2a", 0.3049, 0.0121, 0.7212], ["F", "2a", 0.07, 0.7966, 0.7158], ["F", "2a", 0.0779, 0.6473, 0.0389], ["F", "2a", 0.1101, 0.2754, 0.7059], ["F", "2a", 0.2595, -0.0012, 0.4895], ["F", "2a", 0.3523, 0.0281, 0.954], ["F", "2a", 0.4859, 0.2621, 0.2608], ["F", "2a", 0.4656, 0.7327, 0.2776]], "relaxed_in": "r²SCAN", "starting_structure": "a guess, made by putting other elements into another crystal's structure, and relaxing or resizing it with learned potentials"}, "values": {"band_gap_eV": 7.55, "gap_type": "indirect, but nearly direct", "valence_top_at": "zone-boundary point k = (0, 0, 0.5)", "conduction_bottom_at": "Γ", "least_direct_gap_eV": 7.57, "least_direct_gap_at": "Γ", "band_gap_with_spin_orbit_eV": 7.46, "gap_type_with_spin_orbit": "indirect", "least_direct_gap_with_spin_orbit_eV": 7.53}, "ground_state": {"method": "r²SCAN", "program": "dft", "energy_above_hull_meV_per_atom": 0, "band_gap_eV": 6.2, "band_gap_with_spin_orbit_eV": 6.17, "magnetic_order": "none"}, "notes_on_the_results": {"on_the_method": {"known_error": "In our tests on 19 halides to which it gave over 6 eV, HSE06 was 2 eV narrower than the measured gap on average."}}, "run_times": {"this_property": ["HSE06 single point with band energies (18 atoms, 18 k-points, bands at 6 k-points): 25 s on 32 vCPUs (Intel Xeon).", "HSE06 single point with band energies (18 atoms, 12 k-points, bands at 2 k-points): 16 s on 16 vCPUs (AMD EPYC).", "HSE06+SOC single point with band energies (18 atoms, 12 k-points, bands at 2 k-points): 5.4 min on 32 vCPUs (AMD EPYC).", "Together these used 3.2 vCPU-hours."]}}